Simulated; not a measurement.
{"formula": "Y2FeRh2Ir2B4", "space_group": "Fmmm", "property": "Bader charges", "method": {"name": "r²SCAN, with Bader's analysis of the density", "program": "our DFT code", "known_error": "In our tests on over 100 crystals, our DFT code's and VASP's mean charges of an element differed by 0.01 e in the median, and by about 0.3 e at most, in perchlorates, where our DFT code's match a calculation with all the electrons."}, "notes": ["A Bader charge is not an oxidation state: in a salt it's usually smaller, and in an alloy it also counts how the atoms share the space.", "Our own script averages the atoms' charges, and gives any maximum of the density on a bond between two like atoms of a non-metal or metalloid to those atoms.", "Electrons between the atoms, as in an electride, count as an atom's unless the density has a maximum there.", "The values leave out spin–orbit coupling.", "The remaining notes are on the crystal's structure and ground state.", "r²SCAN puts the magnetic metals Cr, Fe and Co too low in energy beside many of their compounds, so one that has been made can seem unstable, most of all where that element is among its competing phases."], "values": {"mean_charges_e": {"Y": 1.79, "Fe": -0.04, "Rh": -0.62, "Ir": -0.75, "B": -0.2}, "mean_basin_volumes_Å3": {"Y": 13.9, "Fe": 11.8, "Rh": 16.4, "Ir": 17.8, "B": 8.8}}, "structure": {"cell": {"a": 5.431, "b": 9.349, "c": 11.288}, "sites": [["Y", "8i", 0, 0, 0.3614], ["Fe", "4a", 0, 0, 0], ["Rh", "8f", 0.25, 0.25, 0.25], ["Ir", "8e", 0.25, 0.25, 0], ["B", "16m", 0, 0.1488, 0.1289]], "relaxed_in": "r²SCAN", "starting_structure": "a calculated one from the Open Quantum Materials Database"}, "ground_state": {"method": "r²SCAN", "program": "our DFT code", "energy_above_hull_meV_per_atom": 63, "magnetic_order": "none"}, "run_times": {"this_property": ["Our DFT code, r²SCAN single point with Bader charges (11 atoms, 9×9×9 k-mesh): 15 s on 16 vCPUs (AMD EPYC)."]}}